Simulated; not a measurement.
{"formula": "WCo2Ni", "space_group": "I4/mmm", "property": "magnetic moments under pressure", "method": {"name": "r²SCAN, from cells of slightly less and more volume with the shape and atoms relaxed, at 0 K", "program": "dft", "known_error": "In our tests of r²SCAN on three strongly magnetic metals, the net moment's fall with pressure was within 12% of the measured one in two of them, but three times too small in YFe₂, and in 29 crystals whose d ln m/d ln V was 1 or more, another meta-GGA found no magnetic order in half, and typically differed by a factor of two in the rest."}, "notes": ["The values leave out spin–orbit coupling.", "The remaining notes are on the crystal's structure and ground state.", "r²SCAN puts the magnetic metals Cr, Fe and Co too low in energy beside many of their compounds, so one that has been made can seem unstable, most of all where that element is among its competing phases.", "r²SCAN can give a metal moments that are too large, or that the real one lacks, and can choose the wrong order."], "values": {"log_moment_slope_with_log_volume": 5.42, "hydrostatic_bulk_modulus_GPa": 212}, "structure": {"cell": {"a": 3.66, "c": 6.975}, "sites": [["W", "2a", 0, 0, 0], ["Co", "4d", 0, 0.5, 0.25], ["Ni", "2b", 0, 0, 0.5]], "relaxed_in": "r²SCAN", "starting_structure": "a calculated one from the Alexandria database"}, "ground_state": {"method": "r²SCAN", "program": "dft", "energy_above_hull_meV_per_atom": 126, "magnetic_order": "antiferromagnetic"}, "notes_on_the_results": {"notes": ["With 2% less and more volume (steps of 0.02 in ln V), and the shape and atoms relaxed, in the same magnetic order, the pressure changes by +4.37 and −4.12 GPa, which is a bulk modulus of 212 GPa. Each 1% of volume changes a by 0.40% and c by 0.19%.", "The integral of the spin density's size, which is 0.62 μB per atom, changes by −11.96% when squeezed and by +9.74% when stretched, so d ln m/d ln V is 5.42."]}, "run_times": {"this_property": ["r²SCAN relaxation in a fixed cell, 7 runs (4 atoms, 4,500 k-points, spin-polarised, 1 step): 14 to 37 s each on 16 vCPUs, summing to 2.7 min."]}}